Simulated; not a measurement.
{"formula": "Ca2BiO4", "space_group": "Pbam", "property": "electric field gradients and quadrupole couplings", "method": {"name": "r²SCAN", "program": "dft", "known_error": "In our tests on 74 crystals, 83 quadrupole couplings of various elements lay typically 10% from the measured ones, and within 25% four times in five, though small ones can be far off."}, "notes": ["The gradients are for atoms at rest. Vzz is the tensor's principal value of largest size. A coupling is the size of eQVzz/h, for the isotope's tabulated quadrupole moment Q (Stone, IAEA, INDC(NDS)-0833, 2021, and for Bi arXiv:2503.19488). A site's number counts its element's sites in the structure's order. The gradients are calculated with harder PAW data than usual, which can change the gradients at elements other than Bi by about a tenth.", "Spin–orbit coupling is left out, which can move the gradients at and beside Bi. In our tests it moved some heavy elements' by next to nothing, and Bi's in Bi₂Se₃ by over half."], "caution": "Some of these results are doubtful; see the notes after them.", "structure": {"cell": {"a": 5.842, "b": 9.94, "c": 3.448}, "sites": [["Ca", "4g", 0.0688, 0.3187, 0], ["Bi", "2b", 0, 0, 0.5], ["O", "4g", 0.2413, 0.0442, 0], ["O", "4h", 0.1461, 0.7949, 0.5]], "relaxed_in": "r²SCAN", "starting_structure": "a calculated one from the Alexandria database"}, "values": {"sites": {"Ca": {"Vzz_1e21_V_per_m2": 2.33, "asymmetry": 0.93, "isotope": "43Ca", "quadrupole_coupling_size_MHz": 2.3, "highest_NQR_line_MHz": 0.447}, "Bi": {"Vzz_1e21_V_per_m2": -22.0, "asymmetry": 0.88, "Vzz_axis": "towards a neighbouring O", "isotope": "209Bi", "quadrupole_coupling_size_MHz": 224, "highest_NQR_line_MHz": 34.9}, "O1": {"Vzz_1e21_V_per_m2": 7.82, "asymmetry": 0.49, "isotope": "17O", "quadrupole_coupling_size_MHz": 4.84, "highest_NQR_line_MHz": 1.39}, "O2": {"Vzz_1e21_V_per_m2": 6.39, "asymmetry": 0.04, "isotope": "17O", "quadrupole_coupling_size_MHz": 3.95, "highest_NQR_line_MHz": 1.19}}}, "ground_state": {"method": "r²SCAN", "program": "dft", "energy_above_hull_meV_per_atom": 42, "magnetic_order": "none"}, "notes_on_the_results": {"notes": ["By Löwdin's projections, Bi's p orbital along the axis of Vzz holds 0.58 electrons, and the two across it 0.55 each on average. These counts move charge from anions to cations, so they compare only between sites with like neighbours, and to about 0.03 electron. In our tests an imbalance of under 0.2 electron followed the gradient poorly.", "At Ca, O1 and O2, a coarser mesh of k-points may change the gradient by up to a quarter, or by 0.04 × 10²¹ V/m² where it is small.", "Where the asymmetry is near 1, Vzz's sign and axis say little.", "The remaining notes are on the crystal's structure and ground state.", "By the formula's charges, its Bi has a partly filled s shell, so in the real crystal those ions may split into two valences and open a gap. In our tests BaBiO₃, SrBiO₃ and BiO₂ were metals with one Bi site, but had gaps in lower forms with two."]}, "run_times": {"this_property": ["r²SCAN single point with electric field gradients, 2 runs (14 atoms, 800 eV cutoff): 17 s (448 k-points) and 30 s (960 k-points) on 16 vCPUs (AMD EPYC).", "r²SCAN single point (14 atoms, 448 k-points): 11 s on 16 vCPUs (AMD EPYC).", "Together these used 15 vCPU-minutes."]}}